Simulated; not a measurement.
{"formula": "VZn", "space_group": "P4/mmm", "property": "plasma frequency and Fermi velocity", "method": {"name": "r²SCAN", "program": "The DFT code and BoltzTraP2 26.3.1", "known_error": "In our tests on 28 metals, its plasma frequencies missed the measured ones by 13% in the median and were mostly too high, most of all in the magnets Fe and FeSn, at 1.7 and 2.6 times the measured."}, "notes": ["BoltzTraP2 interpolated the bands from 330 irreducible k-points. The sums over the Fermi surface are at 300 K, without spin–orbit coupling. The plasma frequency is Drude's, unscreened. All electrons are taken to have one mean free path λ, which isn't calculated. Correlations that make electrons heavier are left out.", "These are the figures of the magnetic order that is given, and can change much with that order.", "The remaining notes are on the crystal's structure and ground state.", "r²SCAN can give a metal moments that are too large, or that the real one lacks, and can choose the wrong order.", "r²SCAN's large moments on V made several metals' volumes over 5% too large in our tests."], "values": {"plasma_frequency_eV": 3.68, "rms_fermi_velocity_1e5_m_per_s": 3.81, "resistivity_times_mean_free_path_1e-16_ohm_m2": 14.9, "lowest_plasma_frequency_eV": 3.47, "highest_plasma_frequency_eV": 3.78, "resistivity_times_mean_free_path_along_best_axis_1e-16_ohm_m2": 14.3, "resistivity_times_mean_free_path_along_worst_axis_1e-16_ohm_m2": 15.2}, "structure": {"cell": {"a": 2.596, "c": 4.101}, "sites": [["V", "1a", 0, 0, 0], ["Zn", "1d", 0.5, 0.5, 0.5]], "relaxed_in": "r²SCAN", "starting_structure": "a calculated one from the Open Quantum Materials Database"}, "ground_state": {"method": "r²SCAN", "program": "dft", "energy_above_hull_meV_per_atom": 0, "magnetic_order": "antiferromagnetic"}, "notes_on_the_results": {"notes": ["The plasma frequency is 3.78 eV in the ab plane and 3.47 along c, with a root mean square of 3.68. On their own k-mesh, these sums have 0.49 states per eV and atom at the Fermi level.", "The resistivity times λ is 15.2 × 10⁻¹⁶ Ω m² in the ab plane and 14.3 along c, with a harmonic mean of 14.9.", "The remaining notes are on the crystal's structure and ground state.", "The crystal's relaxation began in space group Cmmm with 2 atoms in the primitive cell, and ended within 0.03 Å of the higher symmetry of space group P4/mmm."]}, "run_times": {"this_property": ["r²SCAN single point with band energies, 3 runs (4 atoms, 3,888 k-points, spin-polarised): from 9 s (bands at 153 k-points) to 10 s (bands at 320 k-points) on 16 vCPUs, summing to 28 s.", "BoltzTraP2, band interpolation and Boltzmann transport, 2 runs (4 atoms, 6 bands): 4 s (153 irreducible k-points) and 4 s (330 irreducible k-points) on 4 vCPUs (AMD EPYC).", "Together these used 8.0 vCPU-minutes."]}}